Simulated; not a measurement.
{"formula": "ZrCoSb", "space_group": "F-43m", "property": "relaxed structure and ground state", "method": {"name": "PBE", "program": "dft", "in_general": "The crystal is relaxed with density functional theory in a plane-wave PAW code, using PBE, a GGA functional, with spin. DFT starts from a learned potential's guess (PET-MAD or PET-OMat) where that lies near the starting structure, and from the starting structure too where the guess goes far. A few collinear magnetic orders are tried wherever a moment survives, and the relaxation keeps the starting symmetry unless such an order lowers it. All this is at 0 K, for perfectly ordered crystals, without zero-point energy, spin–orbit coupling, a Hubbard U or long-range dispersion forces."}, "structure": {"cell": {"a": 6.097}, "sites": [["Zr", "4a", 0, 0, 0], ["Co", "4c", 0.25, 0.25, 0.25], ["Sb", "4b", 0.5, 0.5, 0.5]], "relaxed_in": "PBE", "starting_structure": "a calculated one from the Open Quantum Materials Database", "before_relaxation": {"space_group": "F-43m", "cell": {"a": 6.069}, "sites": [["Zr", "4a", 0, 0, 0], ["Co", "4c", 0.25, 0.25, 0.25], ["Sb", "4b", 0.5, 0.5, 0.5]]}}, "values": {"volume_Å3_per_atom": 18.89, "density_g_per_cm3": 7.97, "formation_energy_eV_per_atom": -0.757, "band_gap_eV": 1.07, "least_direct_gap_eV": 1.75, "magnetic_order": "none"}, "notes_on_the_results": {"notes": ["Relaxed ZrCoSb: space group F-43m, 3 atoms in the primitive cell, 18.89 Å³ per atom, 7.97 g/cm³", "Neighbours: Zr has 4 Co at 2.64 Å and 6 Sb at 3.05 Å. Co has 4 Zr at 2.64 Å and 4 Sb at 2.64 Å. Sb has 4 Co at 2.64 Å and 6 Zr at 3.05 Å.", "Formation energy: −0.757 eV per atom, from hcp Zr (space group P6_3/mmc), ferromagnetic hcp Co (space group P6_3/mmc) and rhombohedral Sb (space group R-3m).", "Magnetism: no moments survive from a start with parallel spins.", "Band gap (PBE): 1.07 eV, indirect, from L to X. The least direct gap is 1.75 eV, at a point near k = (1, 0.12, 0.02). Here k is in the reciprocal axes of the conventional cell."]}, "run_times": {"this_calculation": ["The learned potential PET-OMat, first guess at the structure, which DFT may not use (3 atoms): 7 s on 4 vCPUs (Intel Xeon).", "PBE single point, 2 runs (3 atoms): 4 s (6×6×6 k-mesh, spin-polarised) and 4 s (9×9×9 k-mesh) on 4 vCPUs (Intel Xeon).", "PBE relaxation (3 atoms, 6×6×6 k-mesh, 4 steps): 4 s on 4 vCPUs (Intel Xeon).", "PBE single point with band energies, 4 runs (3 atoms, 6×6×6 k-mesh): from 2 s to 4 s (both of those: bands at 19 k-points) on 4 vCPUs, summing to 14 s.", "Together these used 2.2 vCPU-minutes."]}}